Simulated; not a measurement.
{"formula": "Cs4Rb3NaBr8", "space_group": "R-3m", "property": "orbital make-up of the electronic states", "method": {"name": "r²SCAN+rVV10, with Löwdin's projections of the states", "program": "our DFT code", "known_error": "In our tests on 61 crystals, our DFT code and VASP agreed within 0.05 eV on a centre and 1 point on a share nine times in ten, but another choice of orbitals often changes a share by 10 to 60% of itself, and typically moves a centre by 0.1 eV, or by 0.3 for an early metal's d and 0.7 for a metal's p."}, "notes": ["Our DFT code projects the states on free atoms' orbitals, made orthogonal by Löwdin's method, and our own script averages over energy, so counts and shares are approximate.", "A shell's centre is the mean energy of the middle 80% of its filled states, over all its element's atoms, and its marks are the means around their 10% and 90% points. Its count includes its share of the bonds, so a formally empty shell has one too.", "Energies are from the valence-band top, and states are counted down to −17 eV. A shell may have gaps between its marks, so its centre is a mean and needn't be a level. Weight in a distant band can pull a mark far out, and the centre too.", "The shares of the highest filled and the lowest empty state are means over any states that are degenerate with them. Those within 0.3 eV can differ, since a flatter band nearby can outweigh that state.", "The empty d shell of Cs isn't projected on, so the other atoms' shares take in part of that weight.", "These states are calculated without spin–orbit coupling, which would split Br 4p, Cs 5p and Rb 4p.", "The remaining notes are on the crystal's structure and ground state.", "The gap of a halide in r²SCAN+rVV10 is typically 25 to 35% too narrow, by our tests."], "caution": "Some of these results are doubtful; see the notes after them.", "values": {"filled_shells": {"Cs 5p": {"electrons_per_atom": 6.0, "centre_eV": -6.37, "lower_mark_eV": -6.8, "upper_mark_eV": -6.2}, "Rb 4p": {"electrons_per_atom": 6.0, "centre_eV": -8.65, "lower_mark_eV": -8.7, "upper_mark_eV": -8.6}, "Br 4p": {"electrons_per_atom": 5.8, "centre_eV": -0.39, "lower_mark_eV": -0.8, "upper_mark_eV": -0.1}}, "shares_within_0.3_eV_of_the_valence_band_top_percent": {"Br 4p": 97, "the rest": 3}, "shares_within_0.3_eV_of_the_conduction_band_bottom_percent": {"Br 4p": 2, "the rest": 98}, "shares_of_the_highest_filled_state_percent": {"Br 4p": 98, "the rest": 2}, "shares_of_the_lowest_empty_state_percent": {"the rest": 100}}, "structure": {"cell": {"a": 9.747, "c": 24.264}, "sites": [["Cs", "3a", 0, 0, 0], ["Cs", "9e", 0.5, 0, 0], ["Rb", "9d", 0.5, 0, 0.5], ["Na", "3b", 0, 0, 0.5], ["Br", "6c", 0, 0, 0.2444], ["Br", "18h", 0.158, 0.842, 0.5739]], "relaxed_in": "r²SCAN+rVV10", "starting_structure": "a calculated one from the Alexandria database"}, "ground_state": {"method": "r²SCAN+rVV10", "program": "our DFT code", "energy_above_hull_meV_per_atom": 48, "magnetic_order": "none"}, "notes_on_the_results": {"notes": ["The highest energy at which Cs 5p holds most of the states is −6.13 eV, and the next band begins 4.95 eV above that. The highest energy at which Rb 4p holds most of the states is −8.58 eV, and the next band begins 1.75 eV above that.", "The rest of the states lies in shells that aren't named, such as most elements' outer s, or in no orbital, as between the atoms. At the conduction-band bottom it is so large that the named shells are a poor description. Most metals' empty p shells aren't projected on, so their neighbours' counts and shares take in part of that weight."]}, "run_times": {"this_property": ["Our DFT code, r²SCAN+rVV10 single point with density of states (16 atoms, 4×4×4 k-mesh, 7×7×7 k-mesh for the density of states): 56 s on 16 vCPUs (Intel Xeon)."]}}